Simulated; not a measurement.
{"film": "amorphous In–Ga–Zn oxide (In:Ga:Zn = 4:2:3)", "defect": "an oxygen vacancy", "method": "Plane-wave PAW DFT in VASP 6.6.1, with the potentials In_d, Ga_d_GW, Zn, O and H, at 450 eV, in a periodic amorphous cell of about 72 metal atoms, made self-consistent at the one k-point (¼, ¼, ¼). Each run begins with a rough one in PBEsol, which in a charged cell gives a BRMIX warning, as it starts from neutral atoms. Every run is a single point at a structure that r²SCAN relaxed in our DFT code, in a cell that a learned potential had quenched. A defect's structure is a minimum from a search about one site. It needn't be the lowest there, nor its charge the stable one. The cell has one defect for about 100 O, and a uniform background cancels any charge. Its O are matched to the perfect film's by the least movement, which also names any vacant site, and a distance from the defect is from the nearest of that site and its H. r²SCAN and LAK are meta-GGAs, and HSE06 is a screened hybrid. A shift is a core electron's binding energy, as XPS sees it, less its element's mean in the perfect cell. An initial-state shift has no hole, and is that of the depth of r²SCAN's 1s level, for the metals too. A shift with the hole comes from the cost in total energy of taking an electron from one atom's O 1s, In 3d, Ga 2p or Zn 2p shell and out of the cell, while the valence electrons relax, without spin, and the atoms and the other core electrons are held. That cost less the 1s level's depth is set against its mean over eight O, or two atoms of that metal, drawn at random from the perfect cell, and the difference is added to the initial-state shift. A defect's cell is aligned with the perfect one on the levels of the half of the atoms that lie furthest from the defect. The atoms described are any hydroxyl's O, the nearest metal to any H on metal and, where electrons are trapped, the nearby metal or pair of metals whose spheres gain most s electrons in r²SCAN. Beside an H, those must also match the metals that hold the electrons in our DFT code. If that leaves no O or no metal, the most changed one is added, which is that within 4 Å whose 1s level the defect moves most, up or down. In, Ga and Zn count as bonded to O within 2.65, 2.35 and 2.5 Å, and to H within 2.45, 2.2 and 2.25, and H to O within 1.3.", "film's_making": "The film is modelled by 6 cubic, periodic and stoichiometric cells of 168 atoms, with no surface and no hydrogen of their own. A learned potential cooled each from a melt, at 10 K/ps from 1,900 to 700 K, at no pressure. 2 more of this film's cells were dropped for beginning to crystallise. r²SCAN relaxed the cells to zero pressure, though a cube keeps a shear stress of about 1 GPa, and aged them: it put a vacancy (neutral, and +2) or a proton at each O, or a hydride beside each metal atom, relaxed, undid that and relaxed again, and kept any form that was over 0.04 eV lower with no O–O or metal–metal bond. A wider search can still find lower ones. A sputtered or ALD film isn't made so, and its structure may differ.", "known_errors": "An initial-state shift can have the wrong sign beside a defect: in our first 450 or so defects, r²SCAN's hole added 0.4 to 1.0 eV at a hydroxyl, and took 0.3 to 1.0 eV from a metal with trapped electrons, 0.2 ± 0.1 from a hydride's metal and 0.1 ± 0.2 from an O beside a vacancy. Beside a charged defect that was alone, with no free carriers, the shifts would be roughly 0.2 eV higher for each positive charge and lower for each negative one, which can be 100% of them, and that isn't added. The few drawn atoms leave the zero of the shifts with a hole unsure by about 0.04 eV, or 8% of a shift of 0.5 eV. In five defects' cells, a cutoff of 600 eV or four k-points moved r²SCAN's shifts by at most 0.01 eV, or 2% of their mean size. Between gases, such shifts were within about 5% of those of PySCF with all electrons, though each metal had only two or three gases. No larger cell was tried, and no second code has repeated a film.", "lab_check": "Against hydroxyls' measured O 1s shifts in eight crystalline hydroxides and oxyhydroxides, r²SCAN's were 14% (0.16 eV) off on average, mostly too small, which passes our bar of 25%. LAK's and HSE06's were 12% off. In amorphous InGaZnO₄, ZnGa₂O₄ and ZnAl₂O₄, seven separations of O 1s from a metal's line, less the same in that metal's own oxide, were 92% (0.23 eV) off in r²SCAN, which misses that bar, though the sources themselves scatter by 0.1 to 0.3 eV. The shifts of metal–metal bonds in GaSe and InSe had the right sign and were 33% too small, but are too few for a test. No shift at a vacancy or a hydride was checked.", "series": "XPS shifts: oxygen vacancies in amorphous In–Ga–Zn oxide (In:Ga:Zn = 4:2:3)", "cell": {"name": "cell 3, site 123", "atoms_with_no_defect": "In32 Ga16 Zn24 O96", "side_Å": 13.0, "film's_density_g/cm³": 6.04}, "charge": "+2", "metals_about_the_vacant_site_in_the_perfect_film": "In2GaZn", "atoms_within_4_Å_of_the_defect_or_described_below,_by_their_numbers_in_this_cell,_xyz_in_Å": "the vacant site: 0.00 0.00 0.00; Ga 32: 0.19 1.50 1.48; O 82: 1.84 1.01 0.99; O 145: -1.24 1.95 0.35; O 86: 1.20 -2.05 -0.29; In 5: -1.41 1.24 -1.55; In 1: 2.46 -0.27 -0.50; Zn 49: 0.31 -2.29 1.38; O 75: -1.35 -0.64 -2.37; O 110: -0.42 0.44 2.83; O 128: 1.61 -0.31 -2.50; In 22: 0.33 -2.01 -2.24; O 136: -0.01 2.24 -2.67; O 154: -3.17 -0.23 1.56; O 90: -1.39 -2.70 2.00; O 72: 1.56 -1.82 2.80; O 124: -0.02 3.13 2.37; Ga 39: 0.88 -0.50 3.83", "atoms": [{"line": "O 1s of atom 82", "is": "the most changed O within 4 Å", "neighbours_(and_how_many_O_each_metal_has)": "Ga at 1.79 Å (4 O), Zn at 2.03 Å (4 O), In at 2.06 Å (5 O)", "from_the_defect_Å": 2.32, "in_the_perfect_film": "Ga at 1.88 Å (5 O), Zn at 1.93 Å (4 O), In at 2.11 Å (6 O)", "moved_from_there_Å": 0.33, "initial-state_shift_in_r²SCAN_eV": 0.35, "of_which_the_change_from_the_perfect_film_eV": 0.84, "shift_with_the_hole_eV": {"r²SCAN": 0.38, "LAK": 0.4, "HSE06": 0.39}}, {"line": "Zn 2p of atom 49", "is": "the most changed metal within 4 Å", "neighbours": "O at 1.85, 1.90 and 1.95 Å; nearest metal Zn at 3.03 Å", "from_the_defect_Å": 2.69, "in_the_perfect_film": "O at 1.89, 1.94, 2.03 and 2.12 Å; nearest metal Zn at 2.99 Å", "moved_from_there_Å": 0.58, "initial-state_shift_in_r²SCAN_eV": 0.57, "of_which_the_change_from_the_perfect_film_eV": 0.62, "shift_with_the_hole_eV": {"r²SCAN": 0.49, "LAK": 0.48, "HSE06": 0.52}}], "other_atoms_within_4_Å": {"columns": "the atom (and its neighbours), its distance from the defect in Å, its initial-state shift in r²SCAN, and the change in that from the perfect film, in eV", "rows": ["Ga 32 (4 O, was 5 O) 2.11 0.41 0.46", "O 145 (In2Ga, was In3Ga) 2.34 1.06 0.75", "O 86 (In2Zn2) 2.40 0.45 0.61", "In 5 (4 O, was 5 O) 2.43 0.66 0.47", "In 1 (5 O, was 6 O) 2.52 0.22 0.12", "O 75 (In3, was In4) 2.80 0.48 0.23", "O 110 (InGa2Zn) 2.89 0.52 0.37", "O 128 (In3, was In4) 2.99 0.09 0.20", "In 22 (5 O) 3.03 0.12 0.16", "O 136 (In3) 3.48 0.14 0.24", "O 154 (In2Zn) 3.54 0.14 0.23", "O 90 (InZn2) 3.63 -0.42 0.03", "O 72 (GaZn2) 3.68 -0.09 0.30", "O 124 (InGaZn2) 3.93 0.64 0.29", "Ga 39 (4 O) 3.96 0.11 0.17"]}, "initial-state_shifts_in_r²SCAN_of_the_cell's_95_O": {"mean_change_from_the_perfect_film_of_the_11_within_4_Å_eV": 0.37, "greatest_eV": {"here": 1.17, "at_the_same_sites_in_the_perfect_film": 1.06}, "number_over_+0.8_eV": {"here": 3, "at_the_same_sites_in_the_perfect_film": 2}}, "rough_addition_to_the_shifts_beside_the_defect_if_it_were_alone,_with_no_background_or_free_carriers,_as_a_point_charge_in_the_film's_calculated_static_permittivity_eV": 0.39, "mean_seconds_for_one_hole_on_16_vCPUs,_with_the_last_two_starting_from_r²SCAN's_orbitals": {"the start in PBEsol": 224, "r²SCAN": 374, "LAK": 387, "HSE06": 2496}, "run_times": ["r²SCAN ground state, with core levels and field gradients, in VASP, 2 runs (167 to 168 atoms): 660 to 706 s each on 16 vCPUs (AMD EPYC).", "single points with a core hole in r²SCAN, then LAK, then HSE06, in VASP, 2 runs (167 atoms): 3,144 to 3,823 s each on 16 vCPUs (Intel Xeon).", "LAK ground state, with core levels and field gradients, in VASP (167 atoms): 812 s on 16 vCPUs (AMD EPYC).", "HSE06 ground state, with core levels and field gradients, in VASP (167 atoms): 2,165 s on 16 vCPUs (Intel Xeon)."]}